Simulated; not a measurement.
{"formula": "Bi2Mo3O12", "space_group": "P2_1/c", "property": "point defect", "of": {"defect": "Nb on Mo's site", "site": ["Mo", "4e", 0.4241, 0.6501, 0.1073]}, "method": {"name": "r²SCAN supercell at one k-point, searched from several starting structures in PBEsol, relaxed in VASP, given its energies by single points in our DFT code, corrected for its size, and set against HSE06's band edges", "program": "VASP 6.6.1 for the supercells' structures, with our DFT code for their energies, our DFT code for the band edges and the permittivity, and pydefect 0.10.1 for the correction", "known_error": "Twenty-four acceptors' levels were 0.26 eV from measured ones on average, and mostly too deep; formation energies were 0.5 eV off for Schottky and Frenkel pairs, nearly all in halides, and a like calculation of neutral oxygen vacancies was 0.8 eV off. All those tests but the oxygen vacancies' had VASP's energies for the supercells, and not our DFT code's. The cells weren't relaxed again in our DFT code, which would usually change the energies only slightly."}, "notes": ["Where Nb has a partly filled d or f shell, its levels are less sure, since r²SCAN misplaces such a shell.", "Only the nearest neighbours are listed, so longer bonds may be left out. In such a compound of Bi and Mo, HSE06's gap may be too wide as well as too narrow, and the levels' depths err with it. The edges' error also passes into the formation energies of charged states, and of those with a shallow or localised carrier.", "The remaining notes are on the crystal's structure and ground state.", "With spin–orbit coupling a gap in r²SCAN is usually too narrow, so it needn't be nearer the real one than the gap without."], "caution": "Some of these results are doubtful; see the notes after them.", "structure": {"cell": {"a": 7.709, "b": 11.463, "c": 11.951, "beta": 114.61}, "sites": [["Bi", "4e", 0.09, 0.1294, 0.4181], ["Bi", "4e", 0.2634, 0.6329, 0.7562], ["Mo", "4e", 0.0435, 0.6139, 0.4191], ["Mo", "4e", 0.2601, 0.1321, 0.8006], ["Mo", "4e", 0.4241, 0.6501, 0.1073], ["O", "4e", 0.0444, 0.2087, 0.8007], ["O", "4e", 0.0606, 0.0542, 0.2394], ["O", "4e", 0.1276, 0.2108, 0.0783], ["O", "4e", 0.1345, 0.5493, 0.5777], ["O", "4e", 0.1564, 0.0584, 0.6603], ["O", "4e", 0.2219, 0.6962, 0.1489], ["O", "4e", 0.2319, 0.7043, 0.4328], ["O", "4e", 0.2962, 0.5606, 0.9791], ["O", "4e", 0.3035, 0.0289, 0.9111], ["O", "4e", 0.3754, 0.2069, 0.4284], ["O", "4e", 0.4568, 0.0503, 0.2799], ["O", "4e", 0.4881, 0.185, 0.7973]], "relaxed_in": "r²SCAN", "starting_structure": "a calculated one from the Materials Project"}, "values": {"host_band_gap_eV": 3.68, "stable_charges": null, "transition_levels": [{"charges": "+2/-1", "above_valence_band_eV": null, "below_conduction_band_eV": null}], "formation_energy_with_fermi_level_at_valence_band_top_eV": {"+2": 0.31, "+1": null, "-1": 2.58}, "formation_energy_with_fermi_level_in_mid_gap_eV": 0.74, "growth_for_these_energies": {"favours_the_defect": "most", "chemical_potentials_from_elements_at_0_K_eV": {"Nb": -7.4, "Mo": -5.02}, "in_equilibrium_with": ["O₂ gas at 1000 K and 1 bar", "solid Bi₂Mo₂O₉ from the Materials Project", "solid Nb₁₂MoO₃₃ (structure by analogy)"]}, "unpaired_electrons": {"+2": 1, "-1": 0}}, "ground_state": {"method": "r²SCAN", "program": "our DFT code", "energy_above_hull_meV_per_atom": 0, "magnetic_order": "none"}, "notes_on_the_results": {"notes": ["Charges from +3 to −1 were calculated, in a supercell of 136 atoms whose images lie 12.0 Å apart. There, at one mean-value k-point, away from Γ, VASP relaxed 15 defect structures with PBEsol, and then, with r²SCAN, the best at each charge that the defect held. A relaxation stops, often at its first step in the second functional, once it is predicted to gain under 4 meV more in the first or 8 meV in the second, and that gain is counted. One that runs out of steps may have up to 50 meV left. The size correction (after Kumagai and Oba) uses a static permittivity of 18 to 37 by axis. Of three sites it is on the one that is lowest at a charge of −1, by 0.11 and 0.16 eV in PBEsol. Its other charges were started only there, and on another site its levels may differ.", "Aligned by the mean electrostatic potential, HSE06's valence-band top lies 0.47 eV below r²SCAN's, and its conduction-band bottom 0.30 eV above r²SCAN's, whose gap is 2.91 eV with the supercell's settings. These values leave out spin–orbit coupling, which narrows the ground state's gap by 0.17 eV. Unless it is said below, a deep level stays put while those edges move, so its depth changes by that edge's shift.", "The formation energies and levels are from single points in our DFT code with r²SCAN, at the same k-point, on the structures that VASP relaxed: the perfect cell's and the defect's at charges of +2, +1, 0 and −1, and also as the trapped hole distorts it. The elements' energies are our DFT code's too, as the chemical potentials are. The structures, the spins, the orbitals that decide which states count and the relaxation that follows a capture are VASP's. So are r²SCAN's own gap and band edges above.", "At a charge of −1, it has 4 O at 1.81 to 2.00 Å, where Mo had 4 O at 1.71 to 1.90 Å. At a charge of +2, with one unpaired electron and 84% of the atoms' spin on two O, it has 6 O at 1.87 to 2.21 Å, where Mo had 5 O at 1.71 to 2.17 Å, and lies 0.8 Å off the site, and one O atom has moved 1.3 Å off its site.", "The following capture's numbers are only for information, and aren't settled, since one of its two states is never stable. At a charge of 0 the defect can capture an electron from the conduction-band bottom, which frees 3.18 eV. The atoms then move, by 3.4 amu^½ Å in mass-weighted distance, and give 0.63 eV to phonons, so the emission peaks at 2.55 eV. Of that relaxation, 0.22 eV is the correction for the cell's size, mostly for the ions' polarisation beyond it. The motion and its forces are only those within the cell. By the forces that set off that motion, the phonons' mean energy is 66 meV, and so the Huang–Rhys factor is 9.6. That makes the band 0.48 eV wide at half its height in the cold, and 0.52 eV at 300 K. The two states' parabolas cross 2.6 eV up, which is the classical barrier to capture without light. Any error in HSE06's gap passes into these energies. This capture is at the level (0/−1), 0.51 eV above the valence-band top and 3.18 eV below the conduction-band bottom. That isn't among the levels above, since the state at a charge of 0 misses being stable by 0.25 eV where it comes nearest. In that state the hole traps itself. 23% of its orbital is on one O, with 17% on one Bi and 21% in all on three more O, up to 4.3 Å away. The first O's bond to Nb, of 1.89 Å, lengthens by 0.08 Å, and its 2 bonds to Bi, of 2.37 to 2.53 Å, change by between −0.23 and +0.20 Å. The O moves 0.23 Å relative to those neighbours.", "With the Fermi level at the valence-band top, the formation energy is 2.07 eV at a charge of 0. By these runs that charge is never stable.", "O₂ is taken as no richer than at 1000 K and 1 bar, and all else is at 0 K. With the Fermi level less than 1.10 eV below the conduction-band bottom its energy is below zero, so it would form until it had pushed the Fermi level back.", "Another form of this crystal is 1 meV per atom lower, so this one may be unstable to a distortion that this supercell can't hold.", "With two or more holes, this defect may have a lower structure than the search found, since two O atoms can then bond, and not every pair was tried. So the values that this is likeliest to change aren't given, and the others are for the structures that were found.", "The remaining notes are on the crystal's structure and ground state.", "The ground state's band edges weren't searched for again with spin–orbit coupling, so its gap with that may be too wide.", "Without spin–orbit coupling, a wide gap in r²SCAN of an oxide of Bi is typically within about 10% of the measured edge of absorption."]}, "run_times": {"this_property": ["Our DFT code, r²SCAN single point (68 atoms, 12 k-points): 19 s on 16 vCPUs (AMD EPYC).", "Our DFT code, r²SCAN single point, 6 runs (136 atoms, 1 k-point): from 36 s to 3.7 min (spin-polarised) on 4 vCPUs (Intel Xeon), summing to 12 min.", "Our DFT code, HSE06 single point with band energies (68 atoms, 6 k-points, bands at 3 k-points): 7.0 min on 32 vCPUs (AMD EPYC).", "Our DFT code, r²SCAN single point with band energies (68 atoms, 24 k-points, bands at 4 k-points): 31 s on 16 vCPUs (AMD EPYC).", "Our DFT code, r²SCAN single point with band energies (68 atoms, 24 k-points, bands at 12 k-points): 2.9 min on 4 vCPUs (Intel Xeon).", "Our DFT code, r²SCAN DFPT Γ-point phonons, permittivity and Born charges with their ground state (68 atoms, 20 k-points, further k-points of its own for the field's response): 13 min on 16 vCPUs (AMD EPYC).", "pydefect, finite-size charge corrections, 25 runs: 2 to 12 s each on 4 vCPUs (AMD EPYC), summing to 1.8 min.", "Its runs, timed or not, include those on the perfect crystal, and any on an element, but not those behind its hull of competing phases."]}}